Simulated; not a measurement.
{"formula": "GaN", "crystal": "GaN", "space_group": "P6_3mc", "property": "how much a point defect lowers the lattice thermal conductivity", "of": {"defect": "H between the atoms", "charge": 1, "unpaired_electrons": 0, "masses_amu": {"H": 1.0}, "1e20_per_cm3_as_percent_of_the_atoms": 0.11}, "series": ["Defects between the atoms in GaN, at a charge of +1, as scatterers of heat", "H between the atoms in GaN, at each charge, as a scatterer of heat", "H between the atoms in different crystals, at a charge of +1, as a scatterer of heat"], "method": {"programs": "VASP 6.6.1 for the forces, phono3py 4.13 for three-phonon scattering and the Boltzmann equation, FourPhonon 1.3 for four-phonon scattering, and our own scripts for the sum over the three lowest branches, isotope scattering (by Tamura's formula), relaxations, force constants and T-matrix", "steps": ["The defect's spin and starting structure were taken from a separate search of ours in VASP, among several structures. By that search's energies in r²SCAN, set against HSE06's band edges, this is its stable charge for Fermi levels from 0 to 2.75 eV above the valence-band top, in a gap of 3.21 eV.", "It was relaxed in r²SCAN in supercells of 72 and 192 sites, and from r²SCAN's structure in HSE06 and in PBEsol in 72, each at that method's own lattice constants, in a uniform background charge. Since one k-point can distort a defect in the small supercell, r²SCAN relaxed it there with 3 symmetric ones, and the force that one alone then leaves was taken out of the other two methods' relaxations. Its distances and stretching constants are given for the large supercell in r²SCAN, and for the small one in the other two.", "In each of those, force constants were calculated for the guest and its first neighbours, and for any far-moved or spin-bearing atoms and their neighbours, by moves of ±0.02 Å, with symmetry used for equivalent atoms. In r²SCAN's small supercell that was done for the nearest 19 atoms, out to about the second neighbours, and every method takes the outer ones' part from there. HSE06 and PBEsol take the change from the small supercell to the large one from r²SCAN. Further out, to about 9 Å, the change in the force constants comes from the defect's strain and the pure crystal's third-order constants.", "Each phonon's rate of scattering is the T-matrix's, which holds to all orders for one defect in an endless crystal (after Mingo and others, 2010). It's averaged over the defect's orientations, multiplied by the concentration, and added to the phonon's other rates. A rate that is given for a frequency is a weighted mean over the phonons within about 12% of it, each scaled to it as the fourth power (or within about 20% and as the square, for the pure crystal's). So near a sharp resonance it can be far from the rate at that very frequency. Mass and bonds interfere, so their separate parts don't add up to the whole. A resonance here is a frequency at which one scattering channel's phase shift rises through an odd multiple of π/2, where that channel scatters as strongly as it can. It may be sharp or very broad, and is counted only if the shift goes on by at least 0.1π before it falls back. The shifts are found with the crystal's spectrum smoothed over about 0.2% of its highest frequency, so a resonance that needs a sharper feature of that spectrum, such as a flat band's edge, isn't counted. In 200 tests on coarser grids of frequencies and wavevectors, 96% gave the same result within 3%. In the others the lowest resonance moved by up to 60%, or was found on only one grid.", "The pure crystal was relaxed in each method, at 0 K and with no thermal expansion. HSE06's was relaxed in r²SCAN with the hybrid's change in the forces and stress added, as found in a supercell of 72 atoms.", "Its harmonic force constants come from moving each atom by ±0.02 Å, in r²SCAN in a supercell of 192 atoms. HSE06's and PBEsol's are those, plus the method's own difference from r²SCAN in 72 atoms. Each supercell has one k-point, away from Γ, and a cutoff of 420 eV. The dipoles' long-range part has VASP's Born charges in PBEsol, and the electronic permittivity in r²SCAN from our DFT code. It's multiplied by 1.05 in HSE06 and 0.91 in PBEsol, as fitted to their distant force constants.", "Its third- and fourth-order constants were fitted to the forces in small, randomly shaken supercells, in r²SCAN and in PBEsol. HSE06 has no fit of its own. It takes r²SCAN's, with the third order multiplied by 0.99, the ratio of the two methods' cubic forces in one shaken supercell.", "The conductivity is the lattice's alone, with three-phonon, four-phonon and natural isotope scattering, and is a mean over directions unless one is named. Relaxation times were summed over a mesh of 10,935 wavevectors, except in the three lowest branches, which our own script summed over 6,000 distinct ones that crowd towards Γ. There the three- and four-phonon rates are interpolated, with the three-phonon ones near Γ calculated on meshes two and four times as fine. For longer waves than were calculated, both are taken to fall as the square of the frequency. What the full solution of the Boltzmann equation adds to the relaxation times' result was taken from a mesh of 2,025 wavevectors, and the tunnelling between branches was added."], "known_error": "This method missed our pass mark against measurements at 300 K. For 11 impurities that give few free carriers, r²SCAN's added thermal resistivity is typically off by a factor of 1.6, either way, where the mark was 1.5. The worst three are off by 2.5 to 3, and the conductivity itself typically by 22%. Of 21 pairs of their samples that differ clearly, 15 are in the right order. A twelfth impurity gave no result. No interstitial is in that check. It's much worse for dopants that give free carriers. For five in Si, 3C-SiC and GaN, the measured added resistivity is typically four times r²SCAN's, and can be far more, probably because the carriers' own scattering is left out. So these values aren't those of a crystal with that many free carriers. The change in the force constants is cut off beyond the nearest atoms, in every method alike. Against r²SCAN's own forces for a frozen sound wave, on ten dopants, that put the bonds' part of the scattering off by about 10% in the middle of the acoustic band, and by a typical factor of 1.5 (2.7 at worst) at the lowest frequencies tested, either way. Against published calculations of 12 defects, r²SCAN's added resistivity is within 40% for nine. For three shallow dopants it's about two to four times smaller than theirs, which we haven't explained."}, "results": {"r²SCAN": {"mean_conductivity_at_300_K_without_free_carriers_W_per_m_K": {"pure": 236, "1e17 per cm³": 235, "1e18 per cm³": 227, "1e19 per cm³": 185, "1e20 per cm³": 96.8, "1e21 per cm³": 33.0}, "defects_per_cm3_that_lower_it_by": {"a tenth": 3.1e+18, "half": 5.9e+19}, "with_1e20_defects_per_cm3": {"fall_at_300_K_percent": 59, "added_thermal_resistivity_at_300_K_m_K_per_kW": 6.1, "conductivity_at_300_K_with_part_of_the_scattering_W_per_m_K": {"the change of the bonds alone, as if the guest had no mass": 97.9}, "other_conductivities_W_per_m_K": {"across c, at 300 K": {"pure": 234, "with_defects": 102}, "along c, at 300 K": {"pure": 241, "with_defects": 86.1}, "at 200 K": {"pure": 388, "with_defects": 131}, "at 400 K": {"pure": 169, "with_defects": 78.8}, "at 600 K": {"pure": 106, "with_defects": 58.4}, "with boundaries that limit free paths to 20 nm, at 300 K": {"pure": 21.3, "with_defects": 16.2}, "with boundaries that limit free paths to 100 nm, at 300 K": {"pure": 61.5, "with_defects": 34.6}, "with boundaries that limit free paths to 1000 nm, at 300 K": {"pure": 147, "with_defects": 59.9}}, "below_which_half_of_the_heat_is_carried_by_relaxation_times_at_300_K": {"frequency_THz": {"pure": 3.5}, "free_path_nm": {"pure": 350}}, "mean_scattering_rates_of_phonons_at_300_K_per_ns": {"1 THz": {"by_the_defects": 0.56, "by_their_bonds_alone": 0.55, "in_the_pure_crystal": 1.3}, "1.5 THz": {"by_the_defects": 4.2, "by_their_bonds_alone": 3.9, "in_the_pure_crystal": 2.2}, "2 THz": {"by_the_defects": 27, "by_their_bonds_alone": 23, "in_the_pure_crystal": 3.9}, "3 THz": {"by_the_defects": 170, "by_their_bonds_alone": 180, "in_the_pure_crystal": 12}, "4 THz": {"by_the_defects": 64, "by_their_bonds_alone": 68, "in_the_pure_crystal": 30}, "6 THz": {"by_the_defects": 55, "by_their_bonds_alone": 54, "in_the_pure_crystal": 27}}}, "lowest_resonance": {"frequency_THz": 2.8}, "the_guest's_neighbours": [{"to": "1 N", "distance_Å": 1.01, "stretching_constant_eV_per_Å2": 40.3}, {"to": "1 Ga", "distance_Å": 1.91, "stretching_constant_eV_per_Å2": 1.6}, {"to": "3 Ga", "distance_Å": 2.4, "stretching_constant_eV_per_Å2": 1.2}], "principal_stiffnesses_against_moving_that_atom_alone_eV_per_Å2": {"H": [1.2, 1.2, 44.9]}}, "HSE06": {"mean_conductivity_at_300_K_without_free_carriers_W_per_m_K": {"pure": 234, "1e17 per cm³": 233, "1e18 per cm³": 224, "1e19 per cm³": 182, "1e20 per cm³": 95.5, "1e21 per cm³": 32.9}, "defects_per_cm3_that_lower_it_by": {"a tenth": 2.8e+18, "half": 5.8e+19}, "with_1e20_defects_per_cm3": {"fall_at_300_K_percent": 59, "added_thermal_resistivity_at_300_K_m_K_per_kW": 6.2, "conductivity_at_300_K_with_part_of_the_scattering_W_per_m_K": {"the change of the bonds alone, as if the guest had no mass": 96.4}, "other_conductivities_W_per_m_K": {"across c, at 300 K": {"pure": 235, "with_defects": 101}, "along c, at 300 K": {"pure": 234, "with_defects": 83.5}, "at 200 K": {"pure": 390, "with_defects": 129}, "at 400 K": {"pure": 167, "with_defects": 77.5}, "at 600 K": {"pure": 104, "with_defects": 57.2}, "with boundaries that limit free paths to 20 nm, at 300 K": {"pure": 21.5, "with_defects": 16.2}, "with boundaries that limit free paths to 100 nm, at 300 K": {"pure": 60.9, "with_defects": 34.2}, "with boundaries that limit free paths to 1000 nm, at 300 K": {"pure": 144, "with_defects": 58.1}}, "below_which_half_of_the_heat_is_carried_by_relaxation_times_at_300_K": {"frequency_THz": {"pure": 3.4}, "free_path_nm": {"pure": 370}}, "mean_scattering_rates_of_phonons_at_300_K_per_ns": {"1 THz": {"by_the_defects": 0.65, "by_their_bonds_alone": 0.63, "in_the_pure_crystal": 1.2}, "1.5 THz": {"by_the_defects": 5.0, "by_their_bonds_alone": 4.7, "in_the_pure_crystal": 2.1}, "2 THz": {"by_the_defects": 33, "by_their_bonds_alone": 28, "in_the_pure_crystal": 3.9}, "3 THz": {"by_the_defects": 170, "by_their_bonds_alone": 180, "in_the_pure_crystal": 12}, "4 THz": {"by_the_defects": 72, "by_their_bonds_alone": 77, "in_the_pure_crystal": 30}, "6 THz": {"by_the_defects": 58, "by_their_bonds_alone": 57, "in_the_pure_crystal": 29}}}, "lowest_resonance": {"frequency_THz": 2.7}, "the_guest's_neighbours": [{"to": "1 N", "distance_Å": 1.01, "stretching_constant_eV_per_Å2": 42.8}, {"to": "1 Ga", "distance_Å": 1.93, "stretching_constant_eV_per_Å2": 1.9}, {"to": "3 Ga", "distance_Å": 2.39, "stretching_constant_eV_per_Å2": 1.3}], "principal_stiffnesses_against_moving_that_atom_alone_eV_per_Å2": {"H": [1.2, 1.2, 47.7]}}, "PBEsol": {"mean_conductivity_at_300_K_without_free_carriers_W_per_m_K": {"pure": 221, "1e17 per cm³": 219, "1e18 per cm³": 209, "1e19 per cm³": 168, "1e20 per cm³": 86.1, "1e21 per cm³": 27.6}, "defects_per_cm3_that_lower_it_by": {"a tenth": 2.3e+18, "half": 5.2e+19}, "with_1e20_defects_per_cm3": {"fall_at_300_K_percent": 61, "added_thermal_resistivity_at_300_K_m_K_per_kW": 7.1, "conductivity_at_300_K_with_part_of_the_scattering_W_per_m_K": {"the change of the bonds alone, as if the guest had no mass": 86.7}, "other_conductivities_W_per_m_K": {"across c, at 300 K": {"pure": 220, "with_defects": 91.2}, "along c, at 300 K": {"pure": 223, "with_defects": 75.8}, "at 200 K": {"pure": 367, "with_defects": 114}, "at 400 K": {"pure": 157, "with_defects": 70.6}, "at 600 K": {"pure": 97.0, "with_defects": 52.3}, "with boundaries that limit free paths to 20 nm, at 300 K": {"pure": 20.6, "with_defects": 15.7}, "with boundaries that limit free paths to 100 nm, at 300 K": {"pure": 58.6, "with_defects": 33.2}, "with boundaries that limit free paths to 1000 nm, at 300 K": {"pure": 138, "with_defects": 55.6}}, "below_which_half_of_the_heat_is_carried_by_relaxation_times_at_300_K": {"frequency_THz": {"pure": 3.4}, "free_path_nm": {"pure": 350}}, "mean_scattering_rates_of_phonons_at_300_K_per_ns": {"1 THz": {"by_the_defects": 1.3, "by_their_bonds_alone": 1.2, "in_the_pure_crystal": 1.3}, "1.5 THz": {"by_the_defects": 12, "by_their_bonds_alone": 11, "in_the_pure_crystal": 2.4}, "2 THz": {"by_the_defects": 120, "by_their_bonds_alone": 93, "in_the_pure_crystal": 4.1}, "3 THz": {"by_the_defects": 98, "by_their_bonds_alone": 110, "in_the_pure_crystal": 13}, "4 THz": {"by_the_defects": 59, "by_their_bonds_alone": 61, "in_the_pure_crystal": 33}, "6 THz": {"by_the_defects": 55, "by_their_bonds_alone": 54, "in_the_pure_crystal": 29}}}, "lowest_resonance": {"frequency_THz": 2.4}, "the_guest's_neighbours": [{"to": "1 N", "distance_Å": 1.02, "stretching_constant_eV_per_Å2": 37.9}, {"to": "1 Ga", "distance_Å": 1.9, "stretching_constant_eV_per_Å2": 1.8}, {"to": "3 Ga", "distance_Å": 2.4, "stretching_constant_eV_per_Å2": 1.3}], "principal_stiffnesses_against_moving_that_atom_alone_eV_per_Å2": {"H": [1.1, 1.1, 42.5]}}}, "agreement": "At 300 K, 1e20 of these defects per cm³ lower the mean conductivity by 59% in r²SCAN, 59% in HSE06 and 61% in PBEsol. So the methods agree closely on the added resistivity, whose largest value is 1.16 times the smallest. The lowest resonance is at 2.8 THz in r²SCAN, 2.7 THz in HSE06 and 2.4 THz in PBEsol.", "structure": {"host": {"cell_in_Å": {"r²SCAN": {"a": 3.189, "c": 5.193}, "HSE06": {"a": 3.184, "c": 5.18}, "PBEsol": {"a": 3.181, "c": 5.182}}, "sites_in_r²SCAN": [["Ga", "2b", 0.3333, 0.6667, 0.0], ["N", "2b", 0.3333, 0.6667, 0.3768]], "starting_structure": "a calculated one from the Materials Project"}, "the_guest's_place_in_r²SCAN_as_fractions_of_the_cell": [0.334, 0.667, 0.232], "nearby_atoms_in_r²SCAN_in_Å_from_the_guest_with_x_along_a_and_y_in_the_plane_of_a_and_b": [["H", 0.0, 0.0, 0.0], ["N", 0.0, 0.0, 1.01], ["Ga", 0.0, 0.0, -1.91], ["Ga", 1.65, -0.96, 1.46], ["Ga", 0.0, 1.9, 1.46], ["Ga", -1.65, -0.95, 1.46], ["N", 1.63, -0.94, -1.9], ["N", 0.0, 1.88, -1.9], ["N", -1.63, -0.94, -1.9], ["N", -1.59, 2.76, 0.76], ["N", 1.59, -2.76, 0.76], ["N", 3.18, 0.0, 0.76], ["N", 1.59, 2.76, 0.76], ["N", -3.18, 0.0, 0.75], ["N", -1.59, -2.76, 0.76], ["Ga", -1.6, 2.76, -1.2], ["Ga", 1.61, 2.76, -1.2], ["Ga", -3.2, 0.01, -1.2], ["Ga", -1.59, -2.77, -1.2], ["Ga", 1.59, -2.77, -1.2], ["Ga", 3.2, 0.01, -1.2]]}, "notes": {"on all the methods": ["These values are for this defect alone, spread at random, with no clusters or precipitates. The higher concentrations may be far more than the crystal can dissolve.", "A charged defect comes with free carriers or with other defects that balance its charge, and their own scattering is left out, as is any heat that carriers conduct. For a shallow dopant, the free carriers can scatter more than the dopant does.", "The charge's pull on the ions is included only within the supercell. In 16 tests in r²SCAN, carrying it on to 11 Å by Coulomb's law typically raised the added resistivity by about 10% (from −4 to +21%), so it's probably a little low here, unless other charges screen that pull. The rates at the lowest frequencies typically rose by half, and at most nearly threefold, while some others fell. In 56 more tests it moved the lowest resonance by over 10% in about a tenth, and at most by a factor of two.", "Spin–orbit coupling is left out.", "In r²SCAN, the added resistivity at 1e20 per cm³ changes by 1.7% without the finest mesh of wavevectors, by relaxation times, and by 0.36% if the second neighbours' own force constants come from the strain alone.", "The pure crystal's own force constants and scattering rates were calculated once beforehand, in 599 core-hours, which the runs below leave out.", "VASP prints its BRMIX warning once in a charged cell's first, rough run, since that starts from neutral atoms' density. That one is harmless."], "on r²SCAN": ["The guest is held so loosely that it would move by 0.27 Å (root mean square) along its softest direction at 300 K, against 0.06 Å in the pure crystal. Harmonic force constants describe that poorly, so these values are rough."], "on HSE06": ["The guest is held so loosely that it would move by 0.27 Å (root mean square) along its softest direction at 300 K, against 0.06 Å in the pure crystal. Harmonic force constants describe that poorly, so these values are rough."], "on PBEsol": ["The guest is held so loosely that it would move by 0.31 Å (root mean square) along its softest direction at 300 K, against 0.06 Å in the pure crystal. Harmonic force constants describe that poorly, so these values are rough."]}, "run_times": ["r²SCAN relaxation in VASP, 3 runs (73 to 193 atoms): 1,149 to 1,848 s each on 32 vCPUs (AMD EPYC, Intel Xeon).", "r²SCAN relaxation in VASP (73 atoms): 135 s on 16 vCPUs (Intel Xeon).", "r²SCAN force constants in VASP, 2 runs (73 atoms): 1,371 to 1,771 s each on 16 vCPUs (AMD EPYC, Intel Xeon).", "the change in the force constants, and the supercell's stability, 4 runs: 1 to 3 s each on 4 vCPUs (AMD EPYC, Intel Xeon).", "r²SCAN force constants in VASP, 5 runs (193 atoms): 2,423 to 4,372 s each on 32 vCPUs (AMD EPYC, Intel Xeon).", "the T-matrix, and the Boltzmann equation in phono3py, 3 runs: 223 to 254 s each on 16 vCPUs (AMD EPYC).", "the scattering's phase shifts, for any resonances, 3 runs: 51 to 88 s each on 16 vCPUs (AMD EPYC).", "HSE06 relaxation in VASP (73 atoms): 1,307 s on 32 vCPUs (AMD EPYC).", "HSE06 force constants in VASP, 5 runs (73 atoms): 1,071 to 2,152 s each on 32 vCPUs (AMD EPYC, Intel Xeon).", "PBEsol relaxation in VASP (73 atoms): 213 s on 16 vCPUs (Intel Xeon).", "PBEsol force constants in VASP (73 atoms): 929 s on 16 vCPUs (Intel Xeon)."]}